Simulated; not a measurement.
{"formula": "PN4H8At", "space_group": "P4/nbm", "property": "spin–orbit splittings at the band edges", "method": {"name": "r²SCAN with spin–orbit coupling", "program": "dft", "known_error": "In our tests on 11 semiconductors with no atom heavier than tellurium, r²SCAN's split-off energies were typically 5% under the measured ones (in Carrier and Wei, arXiv:cond-mat/0403409), while its gaps are usually too narrow, and its spin splittings have had only one test against measurement (Sakano et al., arXiv:1205.3005)."}, "notes": ["The bands, and so the gap, were made self-consistent with spin–orbit coupling, with no atom moved.", "The crystal has an inversion, which with time reversal keeps every level twofold, so no band's spins are split.", "The remaining notes are on the crystal's structure and ground state.", "Nearly all the compounds of At from which the hull is built are copies of like elements' compounds, so a missing competing phase is likelier than usual.", "Spin–orbit coupling, left out unless a result names it, is strong in At. In our r²SCAN tests it raised four astatides' formation energies by 0.2 eV per At atom, lowered KAtF₄'s by as much, and narrowed the astatides' gaps by up to 0.9 eV.", "In a crystal of molecules, the gap in r²SCAN+rVV10 was typically 35 to 45% narrower than by G₀W₀ in our tests.", "With spin–orbit coupling a gap in r²SCAN+rVV10 is usually too narrow, so it needn't be nearer the real one than the gap without."], "structure": {"origin_choice": 2, "cell": {"a": 8.63, "c": 4.738}, "sites": [["P", "2c", 0.75, 0.25, 0], ["N", "8m", 0.1315, 0.8685, 0.1547], ["H", "16n", 0.0294, 0.6699, 0.7654], ["At", "2b", 0.25, 0.25, 0.5]], "relaxed_in": "r²SCAN+rVV10", "starting_structure": "a guess, made by putting other elements into another crystal's structure, with its cell estimated from like compounds, by learned potentials and a fit to DFT's volumes"}, "values": {"r²SCAN_gap_without_the_coupling_eV": 3.85, "r²SCAN_gap_with_the_coupling_eV": 3.34, "valence_top_at": "Γ", "conduction_bottom_at": "Γ", "valence_spin_splitting_meV": 0, "valence_spin_splitting_coefficient_α_eV_Å": 0, "conduction_spin_splitting_meV": 0, "conduction_spin_splitting_coefficient_α_eV_Å": 0}, "ground_state": {"method": "r²SCAN+rVV10", "program": "dft", "energy_above_hull_meV_per_atom": 12, "magnetic_order": "none"}, "notes_on_the_results": {"notes": ["Without the coupling, neither edge is a threefold level that lies clear of the other bands, so no split-off energy is given."]}, "run_times": {"this_property": ["r²SCAN single point, 2 runs (28 atoms): 8 s (24 k-points) and 22 s (108 k-points) on 4 vCPUs (Intel Xeon).", "r²SCAN single point with band energies (28 atoms, 24 k-points, bands at 36 k-points): 8 s on 16 vCPUs (Intel Xeon).", "r²SCAN single point with band energies (28 atoms, 24 k-points, bands at 3 k-points): 13 s on 4 vCPUs (Intel Xeon).", "r²SCAN+SOC single point with band energies (28 atoms, 24 k-points, with a search for the band edges over many further k-points): 1.9 min on 16 vCPUs (AMD EPYC).", "Together these used 35 vCPU-minutes."]}}